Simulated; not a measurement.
{"formula": "CsNaTlSb", "space_group": "R3m", "property": "relaxed structure and formation energy", "method": {"name": "r²SCAN+rVV10", "program": "dft"}, "notes": ["A learned potential took the relaxation's first steps, and DFT finished it. No distortion of lower symmetry was looked for, except any that an order of spins or orbitals brings, so the crystal may be unstable against one.", "The values with spin–orbit coupling rest on a further run, with no atom moved. All the others leave it out.", "The hull is built from a list of measured and predicted phases of these elements, in the same method. Most of those were relaxed by a learned potential and then loosely by DFT, which in a few left the potential's cell as it was.", "Without spin–orbit coupling, which lowers free atoms of Tl, Pb, Bi and Po, the cohesive energy is too high.", "The formation energy is relative to bcc Cs, bcc Na, hcp Tl and rhombohedral Sb.", "Our list of phases has no other structure of this formula, so none was compared.", "Without spin–orbit coupling, a narrow gap in r²SCAN+rVV10 of a compound of Sb, Te, Hg or Tl can be too wide as well as too narrow.", "With spin–orbit coupling a gap in r²SCAN+rVV10 is usually too narrow, so it needn't be nearer the real one than the gap without."], "values": {"formation_energy_eV_per_atom": -0.428, "energy_above_hull_meV_per_atom": 38, "cohesive_energy_eV_per_atom": 2.19, "band_gap_eV": 0.88, "gap_is_direct": false, "least_direct_gap_eV": 1.19, "density_g_per_cm3": 5.09, "volume_Å3_per_atom": 39.33, "magnetic_order": "none", "formation_energy_with_spin_orbit_eV_per_atom": -0.428, "band_gap_with_spin_orbit_eV": 0.6, "least_direct_gap_with_spin_orbit_eV": 0.8, "dimensions_of_bonding": 3, "is_polar": true, "nearest_neighbours_Å": {"Na–Sb": 3.0, "Na–Tl": 3.32, "Cs–Tl": 3.9}, "neighbours": {"Cs": "4 Tl (3 at 3.90 and 1 at 4.26 Å), 4 Sb at 4.04 Å and 3 Na at 4.13 Å", "Na": "3 Sb at 3.00 Å, 3 Tl at 3.32 Å and 3 Cs at 4.13 Å", "Tl": "3 Na at 3.32 Å, 3 Sb at 3.37 Å and 4 Cs (3 at 3.90 and 1 at 4.26 Å)", "Sb": "3 Na at 3.00 Å, 3 Tl at 3.37 Å and 4 Cs at 4.04 Å"}, "lowest_mixture_of_other_formulas": [{"formula": "Cs2NaTlSb2", "space_group": "Ibam", "share_of_atoms": 0.429, "formation_energy_eV_per_atom": -0.54, "structure_is_from": "Alexandria"}, {"formula": "Na3Sb", "space_group": "P6_3/mmc", "share_of_atoms": 0.238, "formation_energy_eV_per_atom": -0.56, "structure_is_from": "the Materials Project"}, {"formula": "Cs2TlSb", "space_group": "Imm2", "share_of_atoms": 0.191, "formation_energy_eV_per_atom": -0.492, "structure_is_by_analogy": true}, {"formula": "CsTl11", "space_group": "I4_1/amd", "share_of_atoms": 0.143, "formation_energy_eV_per_atom": -0.05, "structure_is_from": "our own calculations"}], "energy_above_that_mixture_meV_per_atom": 38}, "structure": {"cell": {"a": 5.186, "c": 20.263}, "sites": [["Cs", "3a", 0, 0, 0], ["Na", "3a", 0, 0, 0.4734], ["Tl", "3a", 0, 0, 0.2104], ["Sb", "3a", 0, 0, 0.8005]], "relaxed_in": "r²SCAN+rVV10", "before_relaxation": {"source": "a calculated one from the Alexandria database", "space_group": "R3m", "cell": {"a": 5.279, "c": 20.674}, "sites": [["Cs", "3a", 0, 0, 0], ["Na", "3a", 0, 0, 0.4717], ["Tl", "3a", 0, 0, 0.2082], ["Sb", "3a", 0, 0, 0.7993]]}}, "notes_on_the_results": {"notes": ["No moments survive from a start with parallel spins.", "The band gap is indirect, from a point near k = (0.07, 0.07, 1.5) to a point near k = (0.31, 0, 0.35). The least direct gap lies at a point near k = (0.12, 0, 1.04). Here k is in the reciprocal axes of the conventional cell."], "on_the_method": {"known_error": "On compounds with a large volume per atom in our tests, it missed measured formation enthalpies by 0.06 eV per atom and volumes by 1.7% on average. Its competing phases and elements may have used any of our builds. Put on one zero, their energies agreed within 0.13 meV per atom in nine of ten, but about one magnetic run in fifty ended in another state."}}, "run_times": {"relaxation_and_ground_state": ["The learned potential PET-MAD, first guess at the structure, which DFT may not use (4 atoms): 10 s on 4 vCPUs (AMD EPYC).", "r²SCAN+rVV10 single point, 2 runs (4 atoms, 108 k-points): 5 s and 11 s (spin-polarised) on 4 vCPUs (Intel Xeon).", "r²SCAN+rVV10 relaxation, 2 runs (4 atoms): 10 s (245 k-points, 2 steps) and 17 s (196 k-points, 8 steps) on 4 vCPUs (Intel Xeon).", "r²SCAN+rVV10 single point with band energies, 5 runs (4 atoms, 196 k-points): from 6 s (bands at 11 k-points) to 19 s (bands at 100 k-points) on 4 vCPUs (Intel Xeon), summing to 47 s.", "r²SCAN+rVV10+SOC single point with band energies (4 atoms, 108 k-points, bands at 12 k-points): 11 s on 4 vCPUs (Intel Xeon).", "r²SCAN+rVV10+SOC single point with band energies (4 atoms, 108 k-points, with a search for the band edges over many further k-points): 10 s on 16 vCPUs (Intel Xeon).", "Together these used 10 vCPU-minutes."]}}